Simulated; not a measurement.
{"formula": "MnCr2RuO8", "space_group": "Cmmm", "property": "magnetic ground state among collinear orders", "method": {"name": "r²SCAN+U (U = 1.7 eV on Mn and 1 eV on Cr)", "program": "dft", "known_error": "On oxides and halides with a U in our tests, it told rightly whether a magnet has a net moment or is an antiferromagnet in 158 of 184, missed measured ordered moments by 0.3 μB on average, and gave an order to 10 of 11 that really have none. Its competing phases and elements may have used any of our builds. Put on one zero, their energies agreed within 0.13 meV per atom in nine of ten, but about one magnetic run in fifty ended in another state."}, "notes": ["The moments are spins alone, and a site's is that within a sphere whose radius is about 0.4 of its atom's shortest bond. That holds only a third to three quarters of a 4d or 5d ion's spin.", "A label such as O1 counts that element's sites, in the structure's order."], "caution": "Some of these results are doubtful; see the notes after them.", "structure": {"cell": {"a": 6.279, "b": 6.354, "c": 5.885}, "sites": [["Mn", "2a", 0, 0, 0], ["Cr", "4l", 0, 0.5, 0.2451], ["Ru", "2d", 0, 0, 0.5], ["O", "4g", 0.3025, 0, 0], ["O", "4h", 0.306, 0, 0.5], ["O", "8n", 0, 0.1949, 0.2464]], "relaxed_in": "r²SCAN+U (U = 1.7 eV on Mn and 1 eV on Cr)", "starting_structure": "a calculated one from the Alexandria database"}, "values": {"magnetic_order": "antiferromagnetic", "kind_of_order_is_decided_in_this_method": false, "net_moment_μB_per_formula_unit": 0.0, "site_moments_μB": {"Mn": [2.64, -2.64], "Cr": [2.04, -2.04], "Ru": [0.96, -0.96], "O1": [0.06, -0.06], "O2": [0.1, -0.1], "O3": [0.14, -0.14]}, "list_of_orders": [{"order": "the ground state's order (spins opposed in none of the Cr–Cr pairs at 2.89 Å, all of the Mn–Ru pairs at 2.97 Å, all of the Cr–Mn pairs at 3.45 Å and none at 3.48 Å)", "energy_meV_per_magnetic_atom": -47}, {"order": "spins opposed in none of the Cr–Cr pairs at 2.89 Å, all of the Mn–Ru pairs at 2.97 Å, half of the Cr–Mn pairs at 3.45 Å and half at 3.48 Å", "energy_meV_per_magnetic_atom": -38}, {"order": "spins opposed in none of the Cr–Cr pairs at 2.89 Å, none of the Mn–Ru pairs at 2.97 Å, none of the Cr–Mn pairs at 3.45 Å and all at 3.48 Å", "energy_meV_per_magnetic_atom": -30}, {"order": "Cr and Ru opposed to Mn (spins opposed in none of the Cr–Cr pairs at 2.89 Å, all of the Mn–Ru pairs at 2.97 Å, all of the Cr–Mn pairs at 3.45 Å and all at 3.48 Å) (0.7 μB on Ru)", "energy_meV_per_magnetic_atom": -26}, {"order": "Mn and Cr opposed to Ru (spins opposed in none of the Cr–Cr pairs at 2.89 Å, all of the Mn–Ru pairs at 2.97 Å, none of the Cr–Mn pairs at 3.45 Å and none at 3.48 Å) (1.3 μB on Ru)", "energy_meV_per_magnetic_atom": -24}, {"order": "Cr opposed to Mn and Ru (spins opposed in none of the Cr–Cr pairs at 2.89 Å, none of the Mn–Ru pairs at 2.97 Å, all of the Cr–Mn pairs at 3.45 Å and all at 3.48 Å) (1.3 μB on Ru)", "energy_meV_per_magnetic_atom": -21}, {"order": "spins opposed in all of the Cr–Cr pairs at 2.89 Å, half of the Mn–Ru pairs at 2.97 Å, half of the Cr–Mn pairs at 3.45 Å and half at 3.48 Å (0.2 μB on Ru)", "energy_meV_per_magnetic_atom": -12.3}, {"order": "parallel spins (0.6 μB on Ru)", "energy_meV_per_magnetic_atom": 0}]}, "ground_state": {"method": "r²SCAN+U", "program": "dft", "energy_above_hull_meV_per_atom": 17}, "notes_on_the_results": {"notes": ["By their coarse meshes of k-points, the list's energies can be several meV off.", "The magnetic order is undecided, since the lowest states are too close to rank with confidence. One of them has a net moment of 5.0 μB per formula unit, and the values are for another. Spins are parallel out to 2.88 Å, and opposed in all of the Mn–Ru pairs at 2.94 Å and in none of the Cr–Cr pairs at 3.00 Å.", "This is the lowest state found from 24 collinear starts. The list's distances and energies, per Mn or Cr or Ru atom, are from rougher runs with fewer k-points, on the structure relaxed from parallel spins. With the two compared states relaxed and with the full k-points, this state lies 58 meV per Mn or Cr or Ru atom below parallel spins. The list leaves out further states, from −11.9 up.", "The electrons with a U may settle in several states, and this is the lowest that a search found in this cell.", "The crystal comes out as a metal with its U, which suits insulators: a U favours moments, and an order of charges or orbitals that would open a gap can be missed.", "The ground state leaves out spin–orbit coupling, which is strong on Ru, and can change or remove the moments, and with them the order and any gap."]}}